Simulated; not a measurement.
{"formula": "In2SiTe", "space_group": "I-42d", "property": "large polarons", "method": {"name": "r²SCAN+rVV10, by Fröhlich's model and Feynman's solution of it, from the band masses, the Born charges and the vibrations at Γ, with the response to a field in r²SCAN", "program": "dft", "known_error": "In our tests on six simple semiconductors and halides, the electrons' coupling lay within 20% of the value that follows from measurements in five (listed by Devreese, arXiv:cond-mat/0004497) and was half of it in CuCl (whose measured phonon we took from memory), and holes, edges of d or f bands and compounds of Pb, Bi or Po weren't tested."}, "notes": ["Spin–orbit coupling is left out. Where an edge is made of the levels of In or Te, other than s levels, it can change that carrier's mass severalfold, and the other values change with the mass.", "Masses are in electron masses, at the polar phonons' energy from each band edge, and α is the Fröhlich coupling. The model leaves out short-range forces, which can trap a carrier whatever its α.", "The remaining notes are on the crystal's structure and ground state.", "Without spin–orbit coupling, a narrow gap in r²SCAN+rVV10 of a compound of Sb, Te, Hg or Tl can be too wide as well as too narrow.", "With spin–orbit coupling a gap in r²SCAN+rVV10 is usually too narrow, so it needn't be nearer the real one than the gap without."], "caution": "Some of these results are doubtful; see the notes after them.", "values": {"electron_frohlich_coupling": 0.116, "electron_polaron_binding_meV": 2.4, "electron_polaron_mass_m_e": 0.063, "hole_frohlich_coupling": 0.266, "hole_polaron_binding_meV": 5.5, "hole_polaron_mass_m_e": 0.31, "mean_longitudinal_polar_phonon_meV": 20}, "structure": {"cell": {"a": 6.312, "c": 12.643}, "sites": [["In", "8d", 0.2011, 0.25, 0.125], ["Si", "4a", 0, 0, 0], ["Te", "4b", 0, 0, 0.5]], "relaxed_in": "r²SCAN+rVV10", "starting_structure": "a calculated one from the Alexandria database"}, "ground_state": {"method": "r²SCAN+rVV10", "program": "dft", "energy_above_hull_meV_per_atom": 81, "magnetic_order": "none"}, "notes_on_the_results": {"notes": ["ε∞ is 11.84 and ε₀ is 15.0, and 1/ε∞ − 1/ε₀, as a mean over directions, is 0.0179. The longitudinal polar modes that screen most lie between 17 and 43 meV.", "Electrons, at Γ: the conductivity mass is 0.061, and α uses ⟨√m⟩² = 0.061. Summed over the polar modes, α is 0.12, and with a mean phonon of 20 meV the length √(ħ/2mω) is 55.0 Å. The polaron is bound by 2.4 meV, and its mass is 0.063.", "Holes, at Γ: the conductivity mass is 0.30, and α uses ⟨√m⟩² = 0.33, over 2 bands. Summed over the polar modes, α is 0.27, and with a mean phonon of 20 meV the length √(ħ/2mω) is 23.9 Å. The polaron is bound by 5.5 meV, and its mass is 0.31. With the band's anisotropy, the coupling is taken to add to the polaron's mass as α = 0.30 would in a round band. By direction and band, the masses run from about 0.050 to 3.1 or more, so one mass stands for them only roughly.", "With so narrow a calculated gap, ε∞ and a light band's mass can be far off, and the polarons' values with them."]}, "run_times": {"this_property": ["r²SCAN+rVV10 finite-difference Γ-point phonons with their ground state (8 atoms, 5×5×5 k-mesh): 45 s on 16 vCPUs (AMD EPYC).", "r²SCAN DFPT permittivity and Born charges with their ground state (8 atoms, 5×5×5 k-mesh, 7×7×7 k-mesh for the density and further k-points of its own for the field's response): 91 s on 16 vCPUs (AMD EPYC).", "r²SCAN+rVV10 single point with band energies (8 atoms, 5×5×5 k-mesh, bands at 49 k-points): 22 s on 4 vCPUs (AMD EPYC).", "Together these used 38 vCPU-minutes."]}}